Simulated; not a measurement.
{"formula": "Sr2InTaO6", "space_group": "I4/m", "property": "lattice thermal conductivity", "of": {"temperature_K": 300}, "method": {"name": "harmonic phonons by finite displacements in r²SCAN", "program": "Our DFT code for the forces and phonopy 4.13 for the interpolation, with our own scripts for the force constants and sums", "known_error": "In our tests of r²SCAN, 11 of 136 crystals with a measured structure had an imaginary mode, and in 7 crystals whose lowest mode was at 20i to 73i cm⁻¹, VASP's lay within 9 cm⁻¹ of it."}, "notes": ["The values leave out spin–orbit coupling.", "The remaining notes are on the crystal's structure and ground state.", "A real form can lie above another if it is made at high pressure or temperature. DFT can also misrank two forms, as r²SCAN puts rutile above anatase, and hcp Co above bcc.", "In a wide-gap oxide of Ti, V, Nb, Ta, Mo or W, the gap in r²SCAN is typically 0 to 15% below the measured edge of absorption, by our tests."], "caution": "Some of these results are doubtful; see the notes after them.", "structure": {"cell": {"a": 5.707, "c": 8.248}, "sites": [["Sr", "4d", 0, 0.5, 0.25], ["In", "2a", 0, 0, 0], ["Ta", "2b", 0, 0, 0.5], ["O", "4e", 0, 0, 0.2596], ["O", "8h", 0.2063, 0.3144, 0]], "relaxed_in": "r²SCAN", "starting_structure": "a calculated one from the Materials Project"}, "values": {"conductivity_W_per_m_K": null}, "ground_state": {"method": "r²SCAN", "program": "our DFT code", "energy_above_hull_meV_per_atom": 7, "magnetic_order": "none"}, "notes_on_the_results": {"notes": ["No conductivity was calculated, since the Boltzmann equation needs every phonon to be real.", "There are imaginary modes at 2 of the 4 wavevectors that were calculated. The lowest calculated mode is 72i cm⁻¹ at Γ. It has 88% of its kinetic energy on O and 12% on Sr. O moves furthest. So the crystal would distort at 0 K, unless zero-point motion prevents it. Heat can make such a structure stable, which harmonic phonons can't show.", "The remaining notes are on the crystal's structure and ground state.", "The crystal lies 7 meV per atom above another structure of this formula, a measured one (COD 1544359) in space group P2_1/c."]}, "run_times": {"this_property": ["Our DFT code, r²SCAN single point, 47 runs: from 8 s (10 atoms, 4×4×4 k-mesh) to 23 s (20 atoms, 32 k-points) on 4 vCPUs (AMD EPYC), summing to 14 min.", "Our DFT code, r²SCAN DFPT permittivity and Born charges with their ground state (10 atoms, 4×4×4 k-mesh, further k-points of its own for the field's response): 15 s on 4 vCPUs (AMD EPYC).", "phonopy, phonon spectrum and thermal properties from given force constants (10 atoms): 4 s on 4 vCPUs (AMD EPYC).", "phonopy, phonon density of states from given force constants (10 atoms): 3 s on 4 vCPUs (AMD EPYC).", "Together these used 57 vCPU-minutes."]}}